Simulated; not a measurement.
{"material": "amorphous Ni₇₀Si₃₀", "nominal_atomic_percent": {"Ni": 70.0, "Si": 30.0}, "how_its_cells_were_made": "The learned potential PET-MAD-S 1.6 cooled 6 melts of about 100 atoms (starting temperature 1700 to 2000 K) at 19 to 60 K/ps, with its pressure corrected to DFT's, to 45% of their starting temperature, and then to 300 K in a few ps. VASP, in r²SCAN at one k-point, without spin, then relaxed each glass's atoms and volume at 0 K. So fast a quench leaves more disorder than a real glass has, and the composition may really crystallise or unmix.", "cell": "Number 2 of 6. One cell's values scatter about the glass's.", "atoms_in_the_cell": {"Ni": 70, "Si": 30}, "structure": {"method": "A learned potential's quench, relaxed in r²SCAN by VASP.", "cubic_cell_side_angstrom": 10.278, "positions_angstrom": {"Ni": [[6.4, 2.41, 8.69], [6.67, 7.03, 9.24], [5.6, 9.64, 3.57], [4.09, 8.18, 8.77], [3.68, 9.46, 1.87], [8.66, 8.47, 8.48], [2.86, 2.76, 6.94], [2.82, 10.14, 9.79], [7.66, 9.11, 5.44], [2.38, 2.54, 2.89], [4.53, 10.14, 5.87], [0.82, 9.29, 0.98], [4.67, 3.6, 2.63], [6.13, 4.69, 10.03], [1.71, 0.14, 3.06], [6.31, 1.27, 4.9], [4.55, 5.87, 1.58], [8.4, 2.28, 3.72], [9.23, 5.24, 0.81], [8.85, 6.14, 2.97], [4.78, 0.08, 8.28], [0.05, 6.92, 7.32], [5.43, 8.05, 0.74], [9.9, 10.19, 4.55], [9.39, 8.67, 2.72], [7.06, 7.86, 2.8], [0.46, 1.08, 6.69], [1.04, 6.05, 3.54], [6.75, 0.45, 7.09], [2.66, 6.13, 8.11], [6.14, 1.53, 2.49], [3.73, 3.96, 0.43], [1.56, 9.19, 6.04], [1.21, 3.52, 0.81], [5.56, 7.64, 5.16], [8.53, 7.68, 0.65], [9.86, 3.1, 5.67], [1.63, 1.83, 8.87], [6.83, 9.68, 9.32], [9.71, 7.59, 5.06], [2.61, 7.3, 2.36], [1.22, 4.53, 6.97], [1.92, 3.99, 4.73], [9.56, 0.75, 2.1], [3.76, 5.76, 4.07], [3.3, 8.76, 4.28], [4.28, 2.96, 4.95], [7.22, 3.86, 1.88], [0.48, 7.41, 9.7], [8.66, 1.0, 8.28], [8.4, 3.62, 9.4], [4.57, 4.18, 8.07], [0.47, 9.86, 8.71], [3.84, 1.55, 1.34], [7.6, 6.8, 6.88], [7.64, 1.63, 0.41], [3.99, 2.09, 9.18], [10.0, 1.67, 10.13], [6.18, 5.6, 3.38], [2.45, 1.2, 5.18], [5.75, 4.96, 5.72], [0.36, 4.91, 9.15], [10.21, 3.96, 3.2], [2.15, 5.84, 0.36], [8.12, 4.68, 4.83], [1.96, 6.72, 5.67], [7.18, 9.74, 1.41], [7.21, 3.02, 6.39], [8.97, 4.75, 7.24], [5.09, 6.5, 7.39]], "Si": [[2.37, 3.94, 8.98], [6.4, 3.4, 4.08], [9.23, 3.01, 1.43], [5.04, 1.99, 6.91], [7.02, 6.12, 1.28], [4.02, 0.94, 3.6], [8.78, 6.23, 9.0], [3.47, 4.97, 6.18], [3.68, 8.02, 6.42], [8.99, 9.9, 0.02], [2.7, 8.03, 0.28], [7.79, 0.03, 3.47], [5.62, 2.69, 0.58], [9.64, 9.25, 6.7], [10.22, 5.37, 5.34], [4.42, 6.09, 9.63], [6.8, 4.79, 7.86], [0.56, 1.92, 4.05], [2.54, 4.74, 2.39], [5.14, 0.07, 0.3], [2.7, 0.44, 7.43], [10.06, 2.87, 8.01], [0.29, 6.95, 1.62], [1.61, 1.2, 0.98], [4.79, 7.62, 2.97], [8.5, 1.19, 5.88], [7.59, 6.85, 4.68], [1.14, 8.36, 3.79], [6.18, 8.57, 7.37], [1.84, 8.23, 8.1]]}}, "density": {"method": "The volume that VASP's r²SCAN gave after the learned potential's quench.", "known_error": "Against 31 measured amorphous metals it was 3% high on average, and its root-mean-square error in a change was 9%.", "g_per_cm3": 7.57}, "resistivity": {"method": "Calculated by the Kubo–Greenwood formula, in r²SCAN without spin, by our plane-wave PAW DFT code, at 500 eV on a shifted 3×3×3 mesh. The formula's delta function is broadened to a half-width of 0.1 eV at 1/e of its height. The conductivity is averaged over the axes. The structure is VASP's relaxed one, with no thermal motion, so the temperature enters only by the Fermi function. Spin–orbit coupling, localisation beyond the cell, and a real sample's impurities, voids and surfaces are left out.", "known_error": "It narrowly missed our bar on 93 measured amorphous metals with under 40% of Mn, Fe and Co. It was about 10% low on average, and the root-mean-square error of the logarithm was 26% (32% among films), against 53% for one constant. By a split made afterwards, the 71 that are based on transition metals give 21% against 28%, with 83% of clearly different pairs in the right order, where our bar is 85%. All ten that measure over 300 µΩ cm came out at 0.4 to 0.7 of that. Only one of the 93 held nitrogen, and none was a boride or phosphide of an early transition metal.", "at_300_k_microohm_cm": 127.0, "at_other_broadenings_microohm_cm": {"0.05 eV": 127.0, "0.2 eV": 129.0, "0.4 eV": 139.0}, "notes_on_the_results": {"cautions": ["Among the checked alloys that were calculated at 100 to 200 µΩ cm, one constant did as well as this method (22%), so a small difference from another such alloy may not be real."]}}, "density_of_states": {"method": "Our sums over the same levels, in r²SCAN without spin, by our plane-wave PAW DFT code, each broadened by exp(−x²/s²) with s = 0.15 eV, and counting both spins.", "known_error": "It wasn't checked against measurements. A measured Sommerfeld coefficient is larger than the bare one, by the electrons' coupling to vibrations and spins.", "at_the_fermi_level_per_ev_and_atom": 0.54}, "run_times": ["r²SCAN ground state and Kubo–Greenwood sums in our DFT code (100 atoms): 146 s on 16 vCPUs (AMD EPYC)."]}